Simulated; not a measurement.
{"material": "amorphous Sn₇₅Al₁₇In₈ oxide", "nominal_atomic_percent": {"Al": 5.91, "In": 2.78, "O": 65.22, "Sn": 26.09}, "how_its_cells_were_made": "The learned potential PET-MAD-S 1.6 cooled 6 melts of about 100 atoms (starting temperature 3200 to 3900 K) at 71 to 86 K/ps, with its pressure corrected to DFT's, to 45% of their starting temperature, and then to 300 K in a few ps. VASP, in r²SCAN+rVV10 without spin, then relaxed each glass's atoms and volume at 0 K. Springs kept the hot anions from pairing. So fast a quench leaves more disorder than a real glass has, and the composition may really crystallise or unmix.", "cells": 6, "density": {"method": "The volume that VASP's r²SCAN+rVV10 gave after the learned potential's quench.", "known_error": "It was 4% from the measured density (root mean square) in 45 oxide glasses and dense films.", "g_per_cm3": 6.14}, "thermal_conductivity": {"method": "Calculated by the harmonic theory of Allen and Feldman, in r²SCAN+rVV10 without spin, by our plane-wave PAW DFT code. That relaxed each cell's atoms again at its volume, to 0.003 eV/Å, and found its force constants by perturbation theory, at 500 eV and Γ. They were interpolated to 4×4×4 wavevectors, with the long-ranged forces of the Born charges. A mode's diffusivity sums its couplings to the others by the heat flux, and we gave that sum's delta function a Gaussian's standard deviation of 1.1 to 1.2 meV, which is four spacings of the lower half of the modes. The modes have Bose–Einstein statistics, and the structure is frozen at every temperature. Anharmonicity, the long free paths of sound waves, any electrons' heat and a film's interfaces are left out.", "known_error": "It usually reads low, and it failed its check on films. For about 55 bulk oxide glasses at room temperature, it gave a median 0.8 of the measured value, and 0.65 to 1.1 for eight in ten. About a quarter of those were measured as diffusivities, which we multiplied by our own heat capacities. For 19 oxide and nitride films the median was 0.8 too, but that range was 0.5 to 1.6, and it predicted the changes between one laboratory's films no better than assuming none. In–Zn and In–Ga–Zn oxides read 0.45 to 0.75, and no oxide of Hf or Zr could be checked. Other temperatures are nearly unchecked, and the cold values can be much lower still, as Si₃N₄'s was at 100 K.", "numerical_tests": "In tests on three to fourteen oxide cells each, other k-points, a higher cutoff or HSE06 moved the value at 300 K by under 2%. Twice the atoms moved Al₂O₃'s by 2%, and SiO₂'s by −1 ± 8%. VASP's force constants, with our own sum, agreed within 3% in two cells.", "at_300_k_w_per_m_k": 0.797, "its_standard_error_over_the_cells": 0.008, "by_cell_at_300_k_w_per_m_k": {"1": 0.789, "2": 0.789, "3": 0.768, "4": 0.799, "5": 0.816, "6": 0.82}, "thermal_diffusivity_at_300_k_mm2_per_s": 0.326, "by_temperature_w_per_m_k": {"100 K": 0.413, "150 K": 0.56, "200 K": 0.666, "250 K": 0.742, "300 K": 0.797, "400 K": 0.865, "500 K": 0.903, "600 K": 0.926}}, "minimum_thermal_conductivity": {"method": "Cahill and Pohl's formula, for comparison, with the speeds of sound from Voigt's averages of VASP's r²SCAN+rVV10 elastic constants. For those a learned potential proposed how the ions follow a strain.", "known_error": "For about 75 oxides and nitrides, the value at 300 K was a median 1.0 times the measured one, and 0.7 to 1.6 for eight in ten. Such cells' Young's moduli average about a fifth under the measured ones, so the speeds are probably a tenth low.", "longitudinal_and_transverse_speeds_km_per_s": [5.49, 2.87], "at_300_k_w_per_m_k": 1.0, "at_high_temperature_w_per_m_k": 1.2}, "thermodynamics": {"method": "Our harmonic sums over the same r²SCAN+rVV10 modes of our DFT code, at constant volume.", "known_error": "They weren't checked against measurements. They leave out anharmonicity, expansion, the glass transition and the configurational entropy.", "heat_capacity_j_per_g_k": {"100 K": 0.158, "150 K": 0.241, "200 K": 0.309, "250 K": 0.36, "300 K": 0.398, "400 K": 0.448, "500 K": 0.476, "600 K": 0.494}, "vibrational_entropy_at_300_k_j_per_k_and_mole_of_atoms": 18.7, "zero_point_energy_mev_per_atom": 71.6}, "vibrations": {"method": "Our sums over the same harmonic r²SCAN+rVV10 modes and Allen–Feldman diffusivities of our DFT code, with the cells pooled. A participation ratio is 1 where all atoms share a mode's energy equally.", "known_error": "They weren't checked against measurements. In four cells of various glasses, VASP's wavenumbers agreed within about 5 cm⁻¹ (root mean square). So small a cell describes the lowest band poorly, and overstates a localised mode's participation ratio.", "columns": ["per cent of the modes", "their mean diffusivity in mm²/s", "per cent of the conductivity at 300 K", "their mean participation ratio at Γ", "per cent of the infrared intensity at Γ, by the Born charges of every cell"], "by_wavenumber_per_cm": {"0 to 50": [1.2, 1.082, 5.5, 0.11, 0.2], "50 to 100": [6.2, 0.562, 14.4, 0.24, 0.7], "100 to 150": [9.3, 0.444, 16.6, 0.29, 1.5], "150 to 200": [9.2, 0.388, 13.9, 0.35, 3.3], "200 to 250": [8.8, 0.315, 10.4, 0.39, 5.1], "250 to 300": [7.9, 0.265, 7.5, 0.39, 8.5], "300 to 350": [6.5, 0.238, 5.3, 0.34, 7.8], "350 to 400": [6.0, 0.211, 4.0, 0.32, 7.9], "400 to 450": [6.4, 0.224, 4.2, 0.3, 10.0], "450 to 500": [6.5, 0.251, 4.5, 0.3, 10.6], "500 to 550": [6.2, 0.254, 4.0, 0.29, 11.1], "550 to 600": [5.4, 0.246, 3.0, 0.26, 8.0], "600 to 650": [5.1, 0.241, 2.5, 0.24, 8.8], "650 to 700": [4.8, 0.213, 1.9, 0.21, 6.4], "700 to 750": [4.2, 0.181, 1.3, 0.17, 4.1], "750 to 800": [3.6, 0.122, 0.6, 0.11, 3.3], "800 to 850": [2.0, 0.072, 0.2, 0.06, 1.7], "850 to 900": [0.5, 0.04, 0.0, 0.02, 0.7], "900 to 950": [0.2, 0.028, 0.0, 0.02, 0.4], "950 to 1000": [0.1, 0.017, 0.0, 0.02, 0.1]}}, "dielectric_response": {"method": "Perturbation theory in r²SCAN+rVV10 by our DFT code, on a shifted 2×2×2 mesh, with the ions' part from the harmonic modes at Γ. One soft mode can dominate that part in a cell, so these are medians over every cell.", "known_error": "These weren't themselves checked against measurements. In 356 oxide cells both constants were a median 2% above those of a method in VASP, whose static constant erred by about 25% against measured oxides. That one was 1.6 to 1.8 times too high for five of nine films with much La or Zr, and only 0.4 to 0.6 of the four highest measured constants, those of Nb₂O₅, SrTa₂O₆, LaLuO₃ and a bismuth borate.", "electronic_dielectric_constant": 4.05, "static_dielectric_constant": 13.4, "mean_born_charges_e": {"Al": 2.97, "In": 3.42, "O": -2.04, "Sn": 4.06}}, "run_times": ["r²SCAN+rVV10 relaxation, perturbation theory with a field and Allen–Feldman sums in our DFT code, 6 runs (98 to 103 atoms): 526 to 853 s each on 16 vCPUs (AMD EPYC)."]}